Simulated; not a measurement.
{"formula": "Bi2O2(SeO3)", "space_group": "Aem2", "property": "the electronic and static permittivities, Born charges and optical vibrations at Γ", "method": {"name": "the dielectric response, starting from the crystal as relaxed in HSEsol", "program": "our DFT code", "run_in": "HSEsol", "by_quantity": ["birefringence: HSEsol, of the electrons alone, at long wavelengths; in size", "refractive index: HSEsol, of the electrons alone, at long wavelengths"], "in_general": "Perturbation theory gives the electronic permittivity and, except in most magnets, the Born charges. Where it can't take the ground state's functional, another stands in. Harmonic vibrations give the ions' part. Against measurements, r²SCAN's electronic permittivity was typically 5% off (HSE06's 2%), at worst 31% high or 66% low, and the top frequency 3%. Across 120 crystals, r²SCAN's static permittivity was typically 4% off below 20, and 21% above. Our DFT code gives the electrons' response and force constants. A repeat uses VASP. Our own scripts take slopes where runs give only forces or Berry phases, impose symmetry and sum rules, find the modes, and apply Gonze and Lee's formulas.", "caveats": ["Our DFT code calculated the response to a field and the vibrations at Γ by perturbation theory in HSEsol, for the relaxed crystal. The force constants come from a coarser k-mesh than usual, and are corrected by the change that r²SCAN shows between the two. The field's k-mesh was a little too coarse. So the response is corrected by two thirds of the change that r²SCAN shows from that mesh to a converged one, since HSE06's electronic permittivity changed by about that share in our tests.", "Those differ slightly, which adds to the error of any difference between the runs, and can by itself fail a check."]}, "caution": "Some of these results are doubtful; see the notes after them.", "structure": {"cell": {"a": 11.385, "b": 16.235, "c": 5.441}, "sites": [["Bi", "4c", 0.1197, 0.25, 0], ["Bi", "4c", 0.3755, 0.25, 0.4663], ["Bi", "8d", 0.1092, 0.085, 0.4591], ["Se", "8d", 0.3576, 0.0875, 0.9555], ["O", "4a", 0, 0, 0.2502], ["O", "4c", 0.204, 0.25, 0.3565], ["O", "8d", 0.0139, 0.1612, 0.1871], ["O", "8d", 0.2323, 0.055, 0.086], ["O", "8d", 0.2996, 0.1567, 0.7545], ["O", "8d", 0.4186, 0.1484, 0.1719]], "relaxed_in": "HSEsol", "starting_structure": "a measured one from the Crystallography Open Database"}, "values": {"electronic_permittivity": 4.45, "static_permittivity": null, "refractive_index": 2.109, "birefringence": 0.116, "lowest_optical_vibration_at_Γ_in_cm⁻¹": 11, "highest_vibration_at_Γ_without_the_longitudinal_shift_in_cm⁻¹": 861, "highest_vibration_at_Γ_with_the_longitudinal_shift_in_cm⁻¹": 863}, "notes_on_the_results": {"notes": ["Our DFT code calculated the response to a field and the vibrations at Γ by perturbation theory in HSEsol, for the relaxed crystal. The force constants come from a coarser k-mesh than usual, and are corrected by the change that r²SCAN shows between the two. The field's k-mesh was a little too coarse. So the response is corrected by two thirds of the change that r²SCAN shows from that mesh to a converged one, since HSE06's electronic permittivity changed by about that share in our tests. Uncorrected, its mean is 4.39.", "Electronic permittivity ε∞, with the ions held: 4.21 along a, 4.44 along b and 4.70 along c, with a mean of 4.45. Well below the gap and above the vibrations, the mean gives a refractive index of 2.109, and the birefringence is 0.116. Light that passes straight through the layers has indices of 2.107 and 2.167, which differ by 0.060.", "Born charges in e, as means over directions, with their range over an element's sites: Bi +3.97 to +4.60, Se +2.99, O −2.70 to −2.13.", "The static permittivity is too unsure to count as a result. A polar vibration, at 11 cm⁻¹, is too near zero to tell whether the crystal would distort, since for such a vibration a real frequency under 20 cm⁻¹ can't be told from an imaginary one. As calculated, the static permittivity would be 12.7 along a, 345 along b and 29.7 along c, with a mean of 129. The polar vibrations' mean frequency, weighted by what each adds and taken over inverse squares, is only roughly 12 cm⁻¹.", "Optical vibrations at Γ, without the longitudinal shift, run from 11 to 861 cm⁻¹, and number 93. The lowest one's kinetic energy is 65% Bi and 26% O, and the highest one's 90% O and 10% Se. With the field that a long polar wave brings, the highest frequency in any direction is 863 cm⁻¹."], "on_the_method": {"caveats": ["The static permittivity is too unsure to count as a result. A polar vibration, at 11 cm⁻¹, is too near zero to tell whether the crystal would distort, since for such a vibration a real frequency under 20 cm⁻¹ can't be told from an imaginary one."]}}, "run_times": {"this_calculation": ["Our DFT code, HSEsol DFPT Γ-point phonons with their ground state (32 atoms, 6 k-points): 55 min on 16 vCPUs (AMD EPYC).", "Our DFT code, r²SCAN DFPT Γ-point phonons with their ground state, 2 runs (32 atoms): 42 s (6 k-points) and 2.7 min (24 k-points) on 16 vCPUs (AMD EPYC).", "Our DFT code, HSEsol single point (32 atoms, 6 k-points): 2.8 min on 16 vCPUs (Intel Xeon).", "Our DFT code, HSEsol DFPT permittivity and Born charges with their ground state (32 atoms, 6 k-points): 13 min on 16 vCPUs (AMD EPYC).", "Our DFT code, r²SCAN DFPT permittivity and Born charges with their ground state (32 atoms, 6 k-points): 2.2 min on 16 vCPUs (Intel Xeon).", "Our DFT code, r²SCAN DFPT permittivity and Born charges with their ground state (32 atoms, 24 k-points, further k-points of its own for the field's response): 24 s on 16 vCPUs (AMD EPYC).", "Together these used 20 vCPU-hours."]}}